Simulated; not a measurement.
{"material": "amorphous Ti₅₅Bi₄₅ oxide", "nominal_atomic_percent": {"Bi": 16.22, "O": 63.96, "Ti": 19.82}, "how_its_cells_were_made": "The learned potential PET-MAD-S 1.6 cooled 6 melts of about 99 atoms (starting temperature 3400 to 3800 K) at 75 to 83 K/ps, with its pressure corrected to DFT's, to 45% of their starting temperature, and then to 300 K in a few ps. VASP, in r²SCAN+rVV10 without spin, then relaxed each glass's atoms and volume at 0 K. Springs kept the hot anions from pairing. So fast a quench leaves more disorder than a real glass has, and the composition may really crystallise or unmix.", "cell": "Number 2 of 6. One cell's values scatter about the glass's.", "atoms_in_the_cell": {"Bi": 16, "O": 64, "Ti": 20}, "structure": {"method": "A learned potential's quench, last relaxed in r²SCAN+rVV10 by our DFT code.", "cubic_cell_side_angstrom": 11.148, "positions_angstrom": {"Bi": [[1.67, 8.73, 10.61], [1.31, 4.06, 9.6], [3.87, 7.2, 1.82], [0.99, 8.62, 3.52], [10.72, 10.97, 5.61], [0.83, 0.84, 0.95], [4.78, 1.93, 9.95], [10.38, 3.76, 6.29], [8.66, 2.98, 0.45], [5.64, 5.85, 5.06], [7.41, 0.85, 7.69], [1.02, 7.17, 7.23], [6.24, 9.48, 11.05], [4.1, 6.53, 9.09], [7.17, 4.48, 8.3], [9.83, 6.39, 9.68]], "O": [[11.13, 1.89, 5.57], [5.5, 8.26, 8.83], [10.9, 10.97, 10.07], [10.83, 5.53, 7.97], [3.69, 7.82, 10.88], [7.96, 9.41, 8.97], [1.28, 7.11, 1.33], [9.15, 0.52, 4.31], [4.71, 10.07, 6.63], [2.38, 5.0, 2.78], [5.28, 5.1, 7.09], [9.04, 7.36, 2.67], [0.84, 2.7, 2.16], [8.9, 3.6, 4.07], [5.33, 5.87, 1.19], [0.42, 2.26, 10.52], [6.14, 2.54, 8.41], [9.82, 1.11, 1.46], [2.37, 5.11, 6.79], [0.95, 3.95, 4.82], [6.78, 0.39, 5.58], [3.76, 6.85, 4.76], [10.08, 8.56, 10.86], [6.27, 2.97, 4.68], [6.54, 2.45, 0.28], [2.84, 9.77, 2.14], [8.0, 9.07, 6.21], [7.92, 6.7, 8.01], [11.0, 5.09, 11.01], [5.29, 0.13, 1.05], [2.66, 9.99, 9.12], [10.37, 8.68, 4.85], [10.63, 5.19, 2.61], [3.5, 3.46, 8.74], [2.95, 1.78, 0.76], [7.48, 1.46, 2.69], [10.09, 9.73, 2.3], [0.78, 0.3, 3.75], [1.49, 7.0, 9.38], [7.53, 9.4, 3.76], [8.3, 4.77, 10.29], [5.29, 11.06, 9.18], [7.86, 4.96, 1.78], [4.74, 3.16, 2.32], [2.34, 4.42, 0.43], [8.4, 2.36, 6.45], [2.78, 2.28, 3.69], [3.34, 7.97, 7.44], [4.91, 0.82, 3.46], [7.58, 7.47, 0.28], [4.0, 4.28, 4.92], [10.7, 8.61, 8.17], [5.94, 5.41, 9.8], [4.82, 9.4, 4.21], [2.15, 9.18, 5.27], [3.95, 2.16, 6.27], [9.72, 0.13, 7.88], [5.89, 7.84, 6.08], [8.45, 6.3, 4.83], [0.04, 2.73, 8.04], [8.81, 2.01, 9.62], [7.96, 10.09, 1.08], [1.11, 6.69, 4.59], [5.37, 8.78, 1.77]], "Ti": [[9.07, 8.59, 1.23], [8.9, 0.01, 2.5], [8.73, 8.09, 4.48], [0.92, 5.38, 1.44], [7.13, 8.2, 7.68], [4.26, 9.73, 8.35], [4.49, 2.39, 4.56], [7.9, 2.16, 4.63], [8.97, 5.34, 3.2], [9.81, 9.75, 9.14], [10.46, 1.45, 9.13], [2.22, 5.29, 4.63], [3.79, 8.56, 5.67], [3.75, 3.9, 6.97], [2.9, 3.18, 1.86], [1.0, 2.13, 3.94], [4.46, 10.28, 2.57], [6.45, 9.79, 5.2], [6.89, 5.79, 0.34], [5.82, 1.7, 1.93]]}}, "density": {"method": "The volume that VASP's r²SCAN+rVV10 gave after the learned potential's quench.", "known_error": "It was 4% from the measured density (root mean square) in 45 oxide glasses and dense films.", "g_per_cm3": 6.38}, "thermal_conductivity": {"method": "Calculated by the harmonic theory of Allen and Feldman, in r²SCAN+rVV10 without spin, by our plane-wave PAW DFT code. That relaxed the cell's atoms again at its volume, to 0.003 eV/Å, and found its force constants by perturbation theory, at 500 eV and Γ. They were interpolated to 4×4×4 wavevectors, with the long-ranged forces of the Born charges. A mode's diffusivity sums its couplings to the others by the heat flux, and we gave that sum's delta function a Gaussian's standard deviation of 1 meV, which is four spacings of the lower half of the modes. The modes have Bose–Einstein statistics, and the structure is frozen at every temperature. Anharmonicity, the long free paths of sound waves, any electrons' heat and a film's interfaces are left out.", "known_error": "It usually reads low, and it failed its check on films. For about 55 bulk oxide glasses at room temperature, it gave a median 0.8 of the measured value, and 0.65 to 1.1 for eight in ten. About a quarter of those were measured as diffusivities, which we multiplied by our own heat capacities. For 19 oxide and nitride films the median was 0.8 too, but that range was 0.5 to 1.6, and it predicted the changes between one laboratory's films no better than assuming none. In–Zn and In–Ga–Zn oxides read 0.45 to 0.75, and no oxide of Hf or Zr could be checked. Other temperatures are nearly unchecked, and the cold values can be much lower still, as Si₃N₄'s was at 100 K.", "at_300_k_w_per_m_k": 0.736, "along_x_y_and_z_at_300_k_w_per_m_k": [0.724, 0.748, 0.735], "by_temperature_w_per_m_k": {"100 K": 0.334, "150 K": 0.483, "200 K": 0.595, "250 K": 0.677, "300 K": 0.736, "400 K": 0.81, "500 K": 0.852, "600 K": 0.877}}, "dielectric_response": {"method": "Perturbation theory in r²SCAN+rVV10 by our DFT code, on a shifted 2×2×2 mesh, with the ions' part from the harmonic modes at Γ. One soft mode can dominate that part in a cell.", "known_error": "These weren't themselves checked against measurements. In 356 oxide cells both constants were a median 2% above those of a method in VASP, whose static constant erred by about 25% against measured oxides. That one was 1.6 to 1.8 times too high for five of nine films with much La or Zr, and only 0.4 to 0.6 of the four highest measured constants, those of Nb₂O₅, SrTa₂O₆, LaLuO₃ and a bismuth borate.", "electronic_dielectric_constant": 5.4, "static_dielectric_constant": 31.0, "mean_born_charges_e": {"Bi": 4.53, "O": -2.68, "Ti": 4.94}}, "run_times": ["r²SCAN+rVV10 relaxation, perturbation theory with a field and Allen–Feldman sums in our DFT code (100 atoms): 759 s on 16 vCPUs (AMD EPYC)."]}